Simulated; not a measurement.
{"material": "amorphous Ge₄₂S₃₅Se₂₃", "nominal_atomic_percent": {"Ge": 42.0, "S": 35.0, "Se": 23.0}, "how_its_cells_were_made": "A learned potential (a NEP) cooled 6 melts of about 100 atoms (starting temperature 1200 K) at 0.7 K/ps, under 0.3 GPa, and another, PET-MAD, annealed them. VASP, in r²SCAN+rVV10 without spin, then relaxed each glass's atoms and volume at 0 K. The melts were cooled under a load, which was chosen to bring six trial glasses near their measured densities. So fast a quench leaves more disorder than a real glass has, and the composition may really crystallise or unmix.", "cell": "Number 3 of 6. One cell's values scatter about the glass's.", "atoms_in_the_cell": {"Ge": 42, "S": 35, "Se": 23}, "structure": {"method": "A learned potential's quench, last relaxed in r²SCAN+rVV10 by our DFT code.", "cubic_cell_side_angstrom": 13.66, "positions_angstrom": {"Ge": [[7.56, 0.19, 12.54], [0.13, 8.38, 12.45], [9.19, 6.83, 9.14], [3.58, 7.18, 12.64], [6.67, 12.26, 7.73], [8.96, 3.89, 11.8], [1.16, 10.89, 9.99], [3.89, 4.57, 9.84], [4.99, 1.22, 6.52], [1.46, 12.4, 2.22], [13.34, 11.28, 6.91], [6.76, 5.84, 11.53], [0.16, 4.87, 11.62], [7.17, 10.39, 13.48], [9.1, 11.82, 4.46], [4.99, 10.08, 4.43], [1.34, 4.0, 3.8], [13.07, 5.95, 0.95], [0.29, 7.56, 4.68], [6.65, 5.16, 1.56], [10.12, 7.32, 5.91], [11.68, 8.63, 4.38], [10.87, 1.59, 10.58], [7.72, 6.44, 5.96], [3.1, 5.85, 4.16], [7.48, 9.18, 2.54], [11.68, 12.14, 1.97], [3.23, 4.78, 13.55], [9.91, 3.95, 5.03], [9.82, 0.64, 0.12], [2.9, 3.23, 6.71], [8.4, 1.12, 6.07], [10.97, 8.63, 1.9], [9.9, 1.27, 2.57], [6.48, 11.26, 10.47], [2.21, 1.57, 2.69], [5.31, 6.87, 5.14], [2.41, 8.87, 7.1], [4.69, 2.75, 12.71], [13.07, 0.2, 9.13], [10.28, 6.74, 12.38], [4.61, 13.19, 0.85]], "S": [[1.1, 0.49, 0.95], [4.62, 6.62, 10.51], [6.81, 12.57, 0.94], [11.53, 0.06, 3.54], [10.34, 2.13, 6.26], [7.5, 10.05, 4.82], [4.49, 1.21, 2.24], [11.29, 13.08, 10.25], [4.66, 8.66, 6.49], [1.28, 6.93, 11.16], [7.77, 4.47, 4.86], [5.35, 12.74, 5.96], [13.48, 10.85, 2.18], [5.88, 13.23, 9.56], [13.04, 13.48, 6.95], [4.24, 2.66, 4.97], [0.83, 3.44, 6.03], [12.99, 10.29, 8.87], [6.11, 6.76, 13.55], [12.56, 2.37, 9.33], [6.86, 2.1, 7.35], [0.73, 7.82, 0.85], [8.77, 2.09, 10.25], [7.48, 5.83, 8.15], [2.24, 7.92, 3.61], [6.83, 10.18, 8.52], [1.03, 4.21, 0.22], [11.07, 5.31, 6.32], [9.86, 10.79, 2.16], [5.39, 3.09, 10.54], [5.44, 8.07, 3.12], [3.98, 4.98, 7.64], [10.26, 8.33, 7.94], [11.55, 12.86, 13.57], [3.32, 1.42, 7.95]], "Se": [[4.17, 4.71, 2.16], [8.93, 12.75, 7.18], [1.86, 3.56, 10.4], [9.0, 7.29, 2.51], [7.8, 0.77, 3.76], [4.16, 0.39, 12.35], [3.43, 11.2, 1.48], [8.55, 11.64, 11.59], [3.02, 9.6, 9.27], [1.02, 6.95, 6.91], [12.98, 5.64, 3.47], [10.53, 3.55, 2.74], [6.83, 2.98, 0.16], [1.79, 13.43, 4.29], [1.49, 13.24, 10.06], [11.46, 10.7, 5.57], [1.7, 10.71, 5.79], [5.02, 10.4, 12.06], [11.55, 8.78, 11.86], [11.12, 2.53, 12.81], [8.28, 7.9, 11.08], [1.05, 10.56, 12.31], [10.72, 5.34, 10.2]]}}, "density": {"method": "The volume that VASP's r²SCAN+rVV10 gave after the learned potential's quench.", "known_error": "It was about 4% under the measured density in 32 chalcogenide glasses and films.", "g_per_cm3": 3.9}, "thermal_conductivity": {"method": "Calculated by the harmonic theory of Allen and Feldman, in r²SCAN+rVV10 without spin, by our plane-wave PAW DFT code. That relaxed the cell's atoms again at its volume, to 0.003 eV/Å, and found its force constants by perturbation theory, at 300 eV and Γ. They were interpolated to 4×4×4 wavevectors, with the long-ranged forces of the Born charges. A mode's diffusivity sums its couplings to the others by the heat flux, and we gave that sum's delta function a Gaussian's standard deviation of 0.52 meV, which is four spacings of the lower half of the modes. The modes have Bose–Einstein statistics, and the structure is frozen at every temperature. Anharmonicity, the long free paths of sound waves, any electrons' heat and a film's interfaces are left out.", "known_error": "It usually reads low, and it failed its check on changes. For about 35 chalcogenide glasses and films at room temperature, it gave a median of about 0.75 of the measured value, and 0.6 to 1.15 for eight in ten. Most bulk selenides read about 0.7, as did Ge₂Sb₂Te₅, the best-measured film, while one laboratory's films and two Te-rich glasses mostly read high. It followed the changes among bulk Ge–Ga–Se glasses, but among like tellurides it did worse than assuming none. Other temperatures are unchecked, and many such glasses soften or crystallise below 600 K.", "at_300_k_w_per_m_k": 0.207, "along_x_y_and_z_at_300_k_w_per_m_k": [0.211, 0.184, 0.227], "by_temperature_w_per_m_k": {"100 K": 0.175, "150 K": 0.192, "200 K": 0.2, "250 K": 0.205, "300 K": 0.207, "400 K": 0.21, "500 K": 0.211, "600 K": 0.212}}, "dielectric_response": {"method": "Perturbation theory in r²SCAN+rVV10 by our DFT code, on one shifted k-point, with the ions' part from the harmonic modes at Γ. One soft mode can dominate that part in a cell.", "known_error": "These weren't checked against measurements, and defect levels in a quenched cell's gap can inflate them. In 99 chalcogenide cells the electronic constant was a median 6% above that of a method in VASP, and the static one 9%. In this cell, the program warned that the k-points may be too few for this response.", "electronic_dielectric_constant": 8.53, "static_dielectric_constant": 16.6, "mean_born_charges_e": {"Ge": 2.33, "S": -1.73, "Se": -1.62}}, "run_times": ["r²SCAN+rVV10 relaxation, perturbation theory with a field and Allen–Feldman sums in our DFT code (100 atoms): 670 s on 16 vCPUs (AMD EPYC)."]}